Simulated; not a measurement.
{"formula": "C15H11I2MnN3", "space_group": "C2/c", "property": "Bader charges", "method": {"name": "r²SCAN+rVV10, with Bader's analysis of the density", "program": "our DFT code", "known_error": "In our tests on over 100 crystals, our DFT code's and VASP's mean charges of an element differed by 0.01 e in the median, and by about 0.3 e at most, in perchlorates, where our DFT code's match a calculation with all the electrons."}, "notes": ["Sites are numbered by element in the order of the structure's list, and are given only where an element's atoms differ by 0.05 e or more.", "A Bader charge is not an oxidation state: in a salt it's usually smaller, and in an alloy it also counts how the atoms share the space.", "Our own script averages the atoms' charges, and gives any maximum of the density on a bond between two like atoms of a non-metal or metalloid to those atoms.", "The values leave out spin–orbit coupling.", "The remaining notes are on the crystal's structure and ground state.", "Without a U, the gap in r²SCAN+rVV10 of a compound with moments on an open d shell can be several times too narrow.", "r²SCAN+rVV10 can choose the wrong magnetic order, or give one to a crystal that really has none."], "caution": "The crystal's structure or ground state is in some doubt; see the notes after the results.", "structure": {"cell": {"a": 17.083, "b": 9.733, "c": 11.745, "beta": 127.15}, "sites": [["Mn", "4e", 0, 0.2388, 0.25], ["C", "4e", 0, 0.7329, 0.25], ["C", "8f", 0.0492, 0.0526, 0.712], ["C", "8f", 0.0502, 0.1958, 0.7098], ["C", "8f", 0.1001, 0.0362, 0.1736], ["C", "8f", 0.1338, 0.2604, 0.1506], ["C", "8f", 0.1542, 0.0145, 0.6298], ["C", "8f", 0.1892, 0.2176, 0.1066], ["C", "8f", 0.1994, 0.0778, 0.0961], ["N", "4e", 0, 0.0152, 0.25], ["N", "8f", 0.0903, 0.1723, 0.1831], ["H", "4e", 0, 0.6216, 0.25], ["H", "8f", 0.088, 0.2511, 0.676], ["H", "8f", 0.1225, 0.3687, 0.1583], ["H", "8f", 0.1605, 0.124, 0.6203], ["H", "8f", 0.2221, 0.2939, 0.0802], ["H", "8f", 0.2422, 0.0391, 0.0627], ["I", "8f", 0.1293, 0.3938, 0.4808]], "relaxed_in": "r²SCAN+rVV10", "starting_structure": "a measured one from the Crystallography Open Database"}, "values": {"mean_charges_e": {"Mn": 1.32, "C": 0.2, "N": -1.36, "H": 0.09, "I": -0.65}, "charges_of_unlike_sites_e": {"C1": -0.01, "C2": 0.54, "C3": -0.02, "C4": 0.52, "C5": 0.55, "C6": -0.02, "C7": -0.02, "C8": -0.03}, "mean_basin_volumes_Å3": {"Mn": 13.2, "C": 10.3, "N": 13.6, "H": 6.4, "I": 53.5}}, "ground_state": {"method": "r²SCAN+rVV10", "program": "our DFT code", "energy_above_hull_meV_per_atom": 183, "magnetic_order": "antiferromagnetic", "kind_of_order_is_decided_in_this_method": false}, "notes_on_the_results": {"notes": ["The remaining notes are on the crystal's structure and ground state.", "Its volume ends 6% smaller than in the measured structure from which it began. The calculation leaves out thermal and zero-point expansion.", "The magnetic order is undecided, since the lowest states are too close to rank with confidence.", "The gap depends on the order: in r²SCAN+rVV10 and on the same k-points, another state, with a net moment of 5.0 μB per formula unit, has a gap that is 0.11 eV narrower."]}, "run_times": {"this_property": ["Our DFT code, r²SCAN+rVV10 single point with Bader charges (64 atoms, 60 k-points, spin-polarised): 94 s on 16 vCPUs (AMD EPYC)."]}}